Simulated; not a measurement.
{"formula": "CaO", "space_group": "Fm-3m", "property": "the elastic constants, and the bulk, shear and Young's moduli", "method": {"name": "small strains, starting from the crystal as relaxed in vdW-DF3-opt2", "program": "VASP 6.6.1", "run_in": "vdW-DF3-opt2", "as_run": ["VASP strained the relaxed crystal, in vdW-DF3-opt2."], "in_general": "The cell is strained slightly along each independent direction, its atoms are relaxed, and the elastic constants are read from the stresses, in the ground state's own method and magnetic order. The moduli are Hill's means for a dense polycrystal at 0 K. They say how a perfect crystal gives at first, and nothing of when it yields or breaks. Our DFT code, VASP or ABINIT gives the forces and stresses, and our own scripts fit the constants to them. Outside our DFT code they also relax the atoms, and they correct VASP's stress for its cutoff."}, "notes": ["VASP strained the relaxed crystal, in vdW-DF3-opt2."], "values": {"bulk_modulus_in_GPa": 115, "shear_modulus_in_GPa": 81, "Young's_modulus_in_GPa": 197}, "structure": {"cell": {"a": 4.781}, "sites": [["Ca", "4a", 0, 0, 0], ["O", "4b", 0.5, 0.5, 0.5]], "relaxed_in": "vdW-DF3-opt2", "starting_structure": "a measured one from the Crystallography Open Database"}, "notes_on_the_results": {"notes": ["Elastic constants in GPa (atoms relaxed under strains of about 1%): C₁₁ = 231, C₁₂ = 56.4, C₄₄ = 77.3.", "A polycrystal, by Hill's mean: bulk modulus 115 GPa, shear modulus 81.1 GPa, Young's modulus 197 GPa, Poisson's ratio 0.21."]}, "run_times": {"this_calculation": ["The learned potential PET-OMat, finite-difference Hessian to precondition DFT's relaxation, 2 runs (2 atoms): 1 s each on 4 vCPUs (AMD EPYC).", "VASP, vdW-DF3-opt2 relaxation in a fixed cell for the elastic constants, 2 runs (2 atoms, 9×9×9 k-mesh, 1 step): 15 to 23 s each on 16 vCPUs.", "Together these used 10 vCPU-minutes."]}}